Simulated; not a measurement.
{"material": "LaAl₀.₇₅Y₀.₂₅O₃/LaGa₀.₅Sc₀.₅O₃ on SrTiO₃(001)", "family": "junctions of perovskite oxides", "design": {"substrate": "SrTiO3", "face": "001", "first": "LaAl0.75Y0.25O3", "second": "LaGa0.5Sc0.5O3"}, "junction": "LaAl₀.₇₅Y₀.₂₅O₃/LaGa₀.₅Sc₀.₅O₃ on SrTiO₃(001)", "structure": "perovskite", "substrate": "SrTiO₃", "face": "(001)", "method": {"program": "dft", "version": "0.2.0 for most permittivities and relaxations of superlattices", "settings": "PAW at 520 eV. Each layer is relaxed in r²SCAN as a strained bulk crystal. Its band edges are those of a dielectric-dependent hybrid, which is PBE0 with its share of exact exchange set once to the inverse of the layer's electronic permittivity in r²SCAN. r²SCAN adds the shifts from a finer k-mesh and from spin–orbit coupling. The potentials at the atoms of an r²SCAN superlattice line up the two layers, whose middles are held while the interfaces relax, and the barriers are the mean of its two interfaces'."}, "check_against_measurements": {"summary": "The barrier for holes was compared with five measured junctions (Schafranek et al., 2011; Treske et al., 2015; Baniecki et al., 2017; Kim et al., 2019; Hoffmann et al., 2026), which are too few for a verdict. Two of the five are photoemission values that their authors think 0.3 and 0.4 eV too small, and two more junctions were left out since laboratories disagree. Its mean error was 0.58 eV in a value, more than the measured values' mean size of 0.34 eV, and 0.43 eV in a change between two junctions, which beats predicting no change (0.73 eV) only through one of the five. Two barriers calculated as 1.1 eV were measured as 0.16 and 0.30 eV, and one calculated as −0.54 eV as 0.15 eV. HSE06, which hadn't been chosen beforehand, did better on the same five, with 0.37 eV in a value and 0.16 eV in a change. The barrier for electrons did worse than predicting no change, with a mean error of 1.2 eV on six junctions, whose values were derived from valence offsets and gaps, or from tunnelling fits that their authors call underestimates (Kim et al., 2017 and 2019; Cho et al., 2021). Alloys and the gaps are unchecked.", "properties": {"barrier for holes": {"bar": "missed, with too few cases, an error in a change of 0.43 eV, against a bar of 0.35 and 0.73 for predicting no change, and an error in a value of 0.58 eV, against a bar of 0.17", "least_change_taken_as_resolved": "0.75 eV"}}, "failed": {"barrier for electrons": "an error in a change of 0.83 eV, against a bar of 0.13 and 0.27 for predicting no change"}}, "warnings": "An alloy is one small ordered cell, the interfaces are undoped, and the atoms don't vibrate. Whether a layer could be grown, or would relax its strain, separate or take another structure, is untested. Each bulk layer keeps a centre of inversion, so a ferroelectric is calculated unpolarised. The superlattice's free planes can polarise. In five junctions with a titanate, barring their moves in the plane changed the r²SCAN line-up by up to 0.05 eV. Relaxed in the DFT code's r²SCAN, eleven alloys' lattice constants lay from 0.1% below to 0.8% above the interpolated ones, so an alloy's strains can be out by that much. Two B cations in equal amounts are in rock-salt order, whose gap may be far from a random alloy's. The layers share an AO plane at one interface and a BO₂ plane at the other, and the barriers are the mean of the two. Those planes leave no charge even where the cations' valences differ, so any electron gas is left out.", "definitions": "The barrier for electrons is the second layer's conduction edge less the first's, and that for holes is the first's valence edge less the second's. Of the four methods, the last is the result, and the only one that the check against measurements speaks of. The substrate only sets the lattice in the plane. Strain is positive under tension, against a lattice that in an alloy is interpolated linearly between calculated ones.", "barriers_from_the_first_layer_into_the_second_eV": {"r²SCAN": {"electrons": 0.06, "holes": 0.082}, "HSE06": {"electrons": 0.39, "holes": 0.044}, "dielectric-dependent hybrid": {"electrons": 0.322, "holes": -0.02}, "that hybrid with spin–orbit coupling": {"electrons": 0.327, "holes": -0.02}}, "calculated_alignment": "between straddling and staggered, as one barrier is under 0.1 eV", "layers": [{"material": "LaAl₀.₇₅Y₀.₂₅O₃", "is_an_ordered_model_of_an_alloy": true, "strains_along_the_cell_vectors_in_the_plane_percent": [0.04, 0.04], "principal_strains_in_the_plane_percent": [0.04, 0.04], "strain_along_the_growth_percent": 0.94, "mean_bonds_A": {"Al–O": 1.936, "Y–O": 2.175}, "mean_B_O_B_angles_degrees": {"in the plane": 158.1, "across the plane": 160.2}, "electronic_permittivity_r2scan": 4.4, "share_of_exact_exchange": 0.227, "orbitals_of_the_edges_r2scan": {"valence": {"O 2p": 0.948, "Y 4p": 0.006, "La 5p": 0.011, "La 5d": 0.017, "La 4f": 0.015}, "conduction": {"O 2s": 0.031, "O 2p": 0.055, "Y 4d": 0.008, "La 5d": 0.556, "La 4f": 0.349}}, "gap_eV": {"r²SCAN": 4.739, "HSE06": 5.867, "dielectric-dependent hybrid": 6.405, "that hybrid with spin–orbit coupling": 6.404}, "structure_before_relaxing_A": {"symbols": ["O", "O", "O", "O", "O", "O", "O", "O", "O", "O", "O", "O", "Al", "Al", "Al", "Y", "La", "La", "La", "La"], "cell": [[5.524, 0.0, 0.0], [0.0, 5.524, 0.0], [0.0, 0.0, 7.807303]], "positions": [[1.2429, 1.5191, -0.19519], [4.0049, 1.2429, 0.19519], [1.5191, 4.2811, -0.19519], [4.2811, 4.0049, 0.19519], [0.27619, 0.0, 1.951826], [2.48581, 2.762, 1.951826], [1.2429, 1.5191, 4.098842], [4.0049, 1.2429, 3.708462], [1.5191, 4.2811, 4.098842], [4.2811, 4.0049, 3.708462], [-0.27619, 0.0, 5.855478], [3.03819, 2.762, 5.855478], [0.0, 0.0, 0.0], [2.762, 2.762, 0.0], [0.0, 0.0, 3.903652], [2.762, 2.762, 3.903652], [2.762, 0.0, 1.951826], [0.0, 2.762, 1.951826], [2.762, 0.0, 5.855478], [0.0, 2.762, 5.855478]]}, "structure_after_relaxing_A": {"symbols": ["O", "O", "O", "O", "O", "O", "O", "O", "O", "O", "O", "O", "Al", "Al", "Al", "Y", "La", "La", "La", "La"], "cell": [[5.524, 0.0, 0.0], [0.0, 5.524, 0.0], [-0.009421, 0.069763, 7.882294]], "positions": [[1.377242, 1.430141, 7.623683], [4.162093, 1.383764, 0.21882], [1.352486, 4.209999, 7.663473], [4.137337, 4.163622, 0.258611], [0.348411, 0.084606, 1.904358], [2.433831, 2.761763, 1.794192], [0.937562, 1.626847, 4.188165], [3.945775, 0.991507, 3.679326], [1.568804, 4.602255, 4.202967], [4.577017, 3.966916, 3.694128], [5.166168, -0.014844, 5.977936], [3.080748, 2.832, 6.088102], [0.0, -0.0, -0.0], [2.762, 2.762, 0.0], [-0.00471, 0.034881, 3.941147], [2.75729, 2.796881, 3.941147], [2.765345, -0.028547, 1.866879], [-0.008903, 2.687828, 1.879605], [2.749234, 0.098309, 6.015415], [-0.000518, 2.905934, 6.002688]]}}, {"material": "LaGa₀.₅Sc₀.₅O₃", "is_an_ordered_model_of_an_alloy": true, "strains_along_the_cell_vectors_in_the_plane_percent": [-1.73, -1.73], "principal_strains_in_the_plane_percent": [-1.73, -1.73], "strain_along_the_growth_percent": 1.63, "mean_bonds_A": {"Ga–O": 1.982, "Sc–O": 2.071}, "mean_B_O_B_angles_degrees": {"in the plane": 153.6, "across the plane": 155.1}, "electronic_permittivity_r2scan": 4.63, "share_of_exact_exchange": 0.216, "orbitals_of_the_edges_r2scan": {"valence": {"O 2p": 0.953, "Ga 3d": 0.009, "La 5p": 0.021, "La 5d": 0.012}, "conduction": {"O 2s": 0.009, "O 2p": 0.023, "Sc 3d": 0.285, "La 5d": 0.18, "La 4f": 0.498}}, "gap_eV": {"r²SCAN": 4.88, "HSE06": 6.302, "dielectric-dependent hybrid": 6.707, "that hybrid with spin–orbit coupling": 6.711}, "structure_before_relaxing_A": {"symbols": ["O", "O", "O", "O", "O", "O", "O", "O", "O", "O", "O", "O", "Ga", "Sc", "Sc", "Ga", "La", "La", "La", "La"], "cell": [[5.524, 0.0, 0.0], [0.0, 5.524, 0.0], [0.0, 0.0, 8.032458]], "positions": [[1.2429, 1.5191, -0.200819], [4.0049, 1.2429, 0.200819], [1.5191, 4.2811, -0.200819], [4.2811, 4.0049, 0.200819], [0.27619, 0.0, 2.008114], [2.48581, 2.762, 2.008114], [1.2429, 1.5191, 4.217048], [4.0049, 1.2429, 3.81541], [1.5191, 4.2811, 4.217048], [4.2811, 4.0049, 3.81541], [-0.27619, 0.0, 6.024343], [3.03819, 2.762, 6.024343], [0.0, 0.0, 0.0], [2.762, 2.762, 0.0], [0.0, 0.0, 4.016229], [2.762, 2.762, 4.016229], [2.762, 0.0, 2.008114], [0.0, 2.762, 2.008114], [2.762, 0.0, 6.024343], [0.0, 2.762, 6.024343]]}, "structure_after_relaxing_A": {"symbols": ["O", "O", "O", "O", "O", "O", "O", "O", "O", "O", "O", "O", "Ga", "Sc", "Sc", "Ga", "La", "La", "La", "La"], "cell": [[5.524, 0.0, 0.0], [0.0, 5.524, 0.0], [0.052144, 0.0, 8.078818]], "positions": [[1.181517, 1.560957, 7.733944], [3.978687, 1.138809, 0.351303], [1.597457, 4.385191, 7.727514], [4.394627, 3.963043, 0.344874], [0.450951, 0.084477, 1.984826], [2.337121, 2.846477, 2.054583], [1.24276, 1.623191, 4.390712], [3.917445, 1.201043, 3.694535], [1.658699, 4.322957, 4.384283], [4.333385, 3.900809, 3.688106], [5.125193, -0.084477, 6.093992], [3.239023, 2.677523, 6.024235], [-0.0, -0.0, -0.0], [2.762, 2.762, 0.0], [0.026072, -0.0, 4.039409], [2.788072, 2.762, 4.039409], [2.822509, -0.169903, 2.030172], [-0.034437, 2.592097, 2.009237], [2.753635, 0.169903, 6.048646], [0.086581, 2.931903, 6.069581]]}}], "superlattice": {"thicknesses_A": {"LaAl₀.₇₅Y₀.₂₅O₃": 21.7, "LaGa₀.₅Sc₀.₅O₃": 26.3}, "atoms_held": [1, 3, 6, 8, 11, 14, 17, 20, 23, 26, 29, 31, 34, 36, 39, 42, 45, 48, 51, 53, 56, 59, 63, 66, 70, 73, 76, 79, 82, 85, 89, 92, 95, 98, 102, 105, 108, 111, 115, 118], "structure_before_relaxing_A": {"symbols": ["O", "O", "O", "O", "O", "O", "O", "O", "O", "O", "O", "O", "O", "O", "O", "O", "O", "O", "O", "O", "O", "O", "O", "O", "O", "O", "O", "O", "O", "O", "O", "O", "O", "Al", "Al", "Al", "Al", "Al", "Al", "Al", "Al", "Y", "Y", "Y", "La", "La", "La", "La", "La", "La", "La", "La", "La", "La", "La", "O", "O", "O", "O", "O", "O", "O", "O", "O", "O", "O", "O", "O", "O", "O", "O", "O", "O", "O", "O", "O", "O", "O", "O", "O", "O", "O", "O", "O", "O", "O", "O", "O", "O", "O", "O", "O", "O", "O", "Ga", "Ga", "Ga", "Sc", "Sc", "Sc", "Sc", "Sc", "Sc", "Sc", "Ga", "Ga", "Ga", "La", "La", "La", "La", "La", "La", "La", "La", "La", "La", "La", "La", "La"], "cell": [[5.524, 0.0, 0.0], [0.0, 5.524, 0.0], [0.14356, 0.191848, 47.932467]], "positions": [[1.530223, 1.552227, 47.673856], [1.377242, 1.430141, 7.623683], [1.367821, 1.499904, 15.505977], [4.152672, 1.453527, 8.101114], [4.143251, 1.52329, 15.983408], [1.505467, 4.332084, 47.713646], [1.352486, 4.209999, 7.663473], [1.343065, 4.279762, 15.545767], [4.127916, 4.233385, 8.140905], [4.118495, 4.303148, 16.023199], [0.348411, 0.084606, 1.904358], [0.33899, 0.154369, 9.786652], [0.329569, 0.224132, 17.668946], [2.433831, 2.761763, 1.794192], [2.42441, 2.831526, 9.676486], [2.414989, 2.901289, 17.55878], [0.937562, 1.626847, 4.188165], [0.928141, 1.69661, 12.070459], [0.91872, 1.766373, 19.952753], [3.945775, 0.991507, 3.679326], [3.936354, 1.06127, 11.56162], [3.926933, 1.131033, 19.443914], [1.568804, 4.602255, 4.202967], [1.559383, 4.672018, 12.085261], [1.549962, 4.741781, 19.967555], [4.577017, 3.966916, 3.694128], [4.567596, 4.036679, 11.576422], [4.558175, 4.106442, 19.458716], [5.166168, 5.509156, 5.977936], [5.156747, 5.578919, 13.86023], [3.080748, 2.832, 6.088102], [3.071327, 2.901763, 13.970396], [3.061906, 2.971526, 21.85269], [-0.0, 0.0, 0.0], [5.514579, 0.069763, 7.882294], [5.505158, 0.139526, 15.764588], [2.752579, 2.831763, 7.882294], [2.743158, 2.901526, 15.764588], [5.51929, 0.034881, 3.941147], [5.509869, 0.104644, 11.823441], [5.500448, 0.174407, 19.705735], [2.75729, 2.796881, 3.941147], [2.747869, 2.866644, 11.823441], [2.738448, 2.936407, 19.705735], [2.765345, 5.495453, 1.866879], [2.755924, 0.041216, 9.749173], [2.746503, 0.110979, 17.631467], [5.515097, 2.687828, 1.879605], [5.505676, 2.757591, 9.761899], [5.496255, 2.827354, 17.644193], [2.749234, 0.098309, 6.015415], [2.739813, 0.168072, 13.897709], [5.523482, 2.905934, 6.002688], [5.514061, 2.975697, 13.884982], [5.50464, 3.04546, 21.767276], [1.116501, 1.752805, 23.351139], [1.168645, 1.752805, 31.429957], [1.220789, 1.752805, 39.508775], [3.965815, 1.330657, 24.047316], [4.017959, 1.330657, 32.126134], [4.070103, 1.330657, 40.204952], [3.978687, 1.138809, 0.351303], [1.532441, 4.577039, 23.344709], [1.584585, 4.577039, 31.423527], [1.636729, 4.577039, 39.502345], [4.381755, 4.154891, 24.040887], [4.433899, 4.154891, 32.119705], [4.486043, 4.154891, 40.198523], [4.394627, 3.963043, 0.344874], [0.438079, 0.276325, 25.680839], [0.490223, 0.276325, 33.759657], [0.542367, 0.276325, 41.838475], [2.324249, 3.038325, 25.750596], [2.376393, 3.038325, 33.829414], [2.428537, 3.038325, 41.908232], [1.229888, 1.815039, 28.086725], [1.282032, 1.815039, 36.165543], [1.334176, 1.815039, 44.244361], [3.904573, 1.392891, 27.390548], [3.956717, 1.392891, 35.469366], [4.008861, 1.392891, 43.548184], [1.645827, 4.514805, 28.080296], [1.697971, 4.514805, 36.159114], [1.750115, 4.514805, 44.237932], [4.320513, 4.092657, 27.384119], [4.372657, 4.092657, 35.462937], [4.424801, 4.092657, 43.541755], [5.060177, 0.107371, 21.711187], [5.112321, 5.631371, 29.790005], [5.164465, 5.631371, 37.868823], [5.216609, 5.631371, 45.947641], [3.226151, 2.869371, 29.720248], [3.278295, 2.869371, 37.799066], [3.330439, 2.869371, 45.877884], [5.511128, 0.191848, 23.696013], [5.563272, 0.191848, 31.774831], [5.615416, 0.191848, 39.853649], [2.749128, 2.953848, 23.696013], [2.801272, 2.953848, 31.774831], [2.853416, 2.953848, 39.853649], [2.762, 2.762, 0.0], [5.5372, 0.191848, 27.735422], [5.589344, 0.191848, 35.81424], [5.641488, 0.191848, 43.893058], [2.7752, 2.953848, 27.735422], [2.827344, 2.953848, 35.81424], [2.879488, 2.953848, 43.893058], [2.809637, 5.545945, 25.726185], [2.861781, 5.545945, 33.805003], [2.913925, 5.545945, 41.883821], [5.476691, 2.783945, 25.70525], [5.528835, 2.783945, 33.784068], [5.580979, 2.783945, 41.862886], [2.688619, 0.361751, 21.665841], [2.740763, 0.361751, 29.744659], [2.792907, 0.361751, 37.823477], [2.845051, 0.361751, 45.902295], [5.597709, 3.123751, 29.765594], [0.125853, 3.123751, 37.844412], [0.177997, 3.123751, 45.92323]]}, "structure_after_relaxing_A": {"symbols": ["O", "O", "O", "O", "O", "O", "O", "O", "O", "O", "O", "O", "O", "O", "O", "O", "O", "O", "O", "O", "O", "O", "O", "O", "O", "O", "O", "O", "O", "O", "O", "O", "O", "Al", "Al", "Al", "Al", "Al", "Al", "Al", "Al", "Y", "Y", "Y", "La", "La", "La", "La", "La", "La", "La", "La", "La", "La", "La", "O", "O", "O", "O", "O", "O", "O", "O", "O", "O", "O", "O", "O", "O", "O", "O", "O", "O", "O", "O", "O", "O", "O", "O", "O", "O", "O", "O", "O", "O", "O", "O", "O", "O", "O", "O", "O", "O", "O", "Ga", "Ga", "Ga", "Sc", "Sc", "Sc", "Sc", "Sc", "Sc", "Sc", "Ga", "Ga", "Ga", "La", "La", "La", "La", "La", "La", "La", "La", "La", "La", "La", "La", "La"], "cell": [[5.524, 0.0, 0.0], [0.0, 5.524, 0.0], [0.14356, 0.191848, 47.932467]], "positions": [[1.315557, 1.678316, 47.518083], [1.377242, 1.430141, 7.623683], [1.359743, 1.51028, 15.487128], [4.152672, 1.453527, 8.101114], [4.134337, 1.510291, 15.976168], [1.613219, 4.565473, 47.507307], [1.352486, 4.209999, 7.663473], [1.355536, 4.291889, 15.523022], [4.127916, 4.233385, 8.140905], [4.135462, 4.290802, 16.013176], [0.447177, 0.109834, 1.875294], [0.33899, 0.154369, 9.786652], [0.363721, 0.230752, 17.650674], [2.334586, 2.86424, 1.844877], [2.42441, 2.831526, 9.676486], [2.392905, 2.912571, 17.535685], [0.967919, 1.592443, 4.242387], [0.928141, 1.69661, 12.070459], [0.944896, 1.745994, 19.977633], [3.995361, 1.013254, 3.619737], [3.936354, 1.06127, 11.56162], [3.958098, 1.184735, 19.334745], [1.553543, 4.567222, 4.271527], [1.559383, 4.672018, 12.085261], [1.497538, 4.715308, 20.012071], [4.563492, 3.982588, 3.665088], [4.567596, 4.036679, 11.576422], [4.519665, 4.151001, 19.366007], [5.146486, 5.504917, 5.980545], [5.156747, 5.578919, 13.86023], [3.095588, 2.827646, 6.098601], [3.071327, 2.901763, 13.970396], [3.179076, 2.849428, 21.797391], [0.007455, 0.00838, -0.073236], [5.514579, 0.069763, 7.882294], [5.515462, 0.137945, 15.751603], [2.752579, 2.831763, 7.882294], [2.735835, 2.903169, 15.753322], [5.535927, 0.019532, 3.963212], [5.509869, 0.104644, 11.823441], [5.486017, 0.192111, 19.657156], [2.762257, 2.779306, 3.962564], [2.747869, 2.866644, 11.823441], [2.738689, 2.957941, 19.671996], [2.807802, 5.409633, 1.867123], [2.755924, 0.041216, 9.749173], [2.763681, 0.111243, 17.600494], [5.50073, 2.590628, 1.890336], [5.505676, 2.757591, 9.761899], [5.486249, 2.820081, 17.623821], [2.743693, 0.092614, 6.031855], [2.739813, 0.168072, 13.897709], [5.53141, 2.906997, 6.008377], [5.514061, 2.975697, 13.884982], [5.525847, 3.161932, 21.733276], [1.096781, 1.748721, 23.399491], [1.168645, 1.752805, 31.429957], [1.22413, 1.751659, 39.499165], [3.950887, 1.323469, 24.115111], [4.017959, 1.330657, 32.126134], [4.071683, 1.333703, 40.18792], [4.068013, 1.187937, 0.22763], [1.507281, 4.565959, 23.39337], [1.584585, 4.577039, 31.423527], [1.635995, 4.575612, 39.494254], [4.356804, 4.165099, 24.095613], [4.433899, 4.154891, 32.119705], [4.484724, 4.156369, 40.183458], [4.372613, 4.055734, 0.230843], [0.43302, 0.274834, 25.718205], [0.490223, 0.276325, 33.759657], [0.542142, 0.278945, 41.815349], [2.308333, 3.031748, 25.816269], [2.376393, 3.038325, 33.829414], [2.430405, 3.037473, 41.884465], [1.229233, 1.806522, 28.117805], [1.282032, 1.815039, 36.165543], [1.333549, 1.815077, 44.197734], [3.906087, 1.397522, 27.425901], [3.956717, 1.392891, 35.469366], [4.00943, 1.391171, 43.51587], [1.635245, 4.510905, 28.113064], [1.697971, 4.514805, 36.159114], [1.743806, 4.514606, 44.194145], [4.309866, 4.096693, 27.419392], [4.372657, 4.092657, 35.462937], [4.424463, 4.099318, 43.510792], [5.024776, 0.085207, 21.7017], [5.107439, 5.631226, 29.80914], [5.164465, 5.631371, 37.868823], [5.235896, 5.65313, 45.93434], [3.22414, 2.871103, 29.735791], [3.278295, 2.869371, 37.799066], [3.326321, 2.888213, 45.788557], [5.489797, 0.195712, 23.723179], [5.563272, 0.191848, 31.774831], [5.615487, 0.192488, 39.843673], [2.726252, 2.943551, 23.793901], [2.801272, 2.953848, 31.774831], [2.85521, 2.954871, 39.840059], [2.774646, 2.783881, -0.137259], [5.53334, 0.190611, 27.764026], [5.589344, 0.191848, 35.81424], [5.639466, 0.192693, 43.870573], [2.768378, 2.952731, 27.775153], [2.827344, 2.953848, 35.81424], [2.877596, 2.954879, 43.842758], [2.796769, 5.545172, 25.783804], [2.861781, 5.545945, 33.805003], [2.910445, 5.549366, 41.857993], [5.460184, 2.780022, 25.749026], [5.528835, 2.783945, 33.784068], [5.582695, 2.784073, 41.842163], [2.678454, 0.345812, 21.75074], [2.740402, 0.361431, 29.763877], [2.792907, 0.361751, 37.823477], [2.85357, 0.349023, 45.84711], [5.593664, 3.124334, 29.782153], [0.125853, 3.123751, 37.844412], [0.182485, 3.11142, 45.876797]]}}, "run_times": ["r²SCAN relaxation of a strained layer in the DFT code, 4 runs (20 atoms): 34 to 53 s each on 16 vCPUs (AMD EPYC).", "r²SCAN bands and permittivity of a strained layer in the DFT code, 2 runs (20 atoms): 68 to 69 s each on 16 vCPUs (AMD EPYC).", "r²SCAN, HSE06, dielectric-dependent hybrid and spin–orbit levels of a strained layer in the DFT code, 2 runs (20 atoms): 133 to 135 s each on 16 vCPUs (AMD EPYC).", "r²SCAN relaxation of the superlattice (120 atoms): 180 s on 16 vCPUs (AMD EPYC)."]}